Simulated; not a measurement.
{"formula": "TiW", "space_group": "Cmmm", "property": "electric field gradients and quadrupole couplings", "method": {"name": "r²SCAN", "program": "dft", "known_error": "In our tests on 74 crystals, none a known magnet or with a U, 83 quadrupole couplings lay typically 10% from the measured ones, but small ones can be far off, and in four salts with nearly degenerate d orbitals Fe's Mössbauer splittings were mostly 1.6 to 3 times too large."}, "notes": ["The gradients are for atoms at rest. Vzz is the tensor's principal value of largest size. A coupling is the size of eQVzz/h, for the isotope's tabulated quadrupole moment Q (Stone, IAEA, INDC(NDS)-0833, 2021). A site's number counts its element's sites in the structure's order.", "Spin–orbit coupling is left out, which can move the gradients at and beside W. In our tests it moved some heavy elements' by next to nothing, and Bi's in Bi₂Se₃ by over half.", "We haven't compared a gradient at W1, W2 and W3 with measurement, so the known error doesn't cover it.", "The gradients are those of the magnetic state, whose order, uneven filling of the orbitals or slight distortion can give a site a gradient or an asymmetry that the structure's symmetry forbids. Where it makes a site's atoms differ, the largest is given. An NQR line leaves out the hyperfine field of that order, which would split it.", "The remaining notes are on the crystal's structure and ground state.", "r²SCAN can give a metal moments that are too large, or that the real one lacks, and can choose the wrong order."], "caution": "Some of these results are doubtful; see the notes after them.", "structure": {"cell": {"a": 4.468, "b": 16.172, "c": 4.471}, "sites": [["Ti", "2a", 0, 0, 0], ["Ti", "4i", 0, 0.3977, 0], ["Ti", "4j", 0, 0.1028, 0.5], ["W", "2c", 0.5, 0, 0.5], ["W", "4i", 0, 0.2039, 0], ["W", "4j", 0, 0.2961, 0.5]], "relaxed_in": "r²SCAN", "starting_structure": "a calculated one from the Open Quantum Materials Database"}, "values": {"sites": {"Ti1": {"Vzz_1e21_V_per_m2": 0.11, "asymmetry": 0.84, "Vzz_axis": "along b", "isotope": "49Ti", "quadrupole_coupling_size_MHz": 0.629, "highest_NQR_line_MHz": 0.125}, "Ti2": {"Vzz_1e21_V_per_m2": -1.57, "asymmetry": 0.98, "isotope": "49Ti", "quadrupole_coupling_size_MHz": 9.37, "highest_NQR_line_MHz": 1.8}, "Ti3": {"Vzz_1e21_V_per_m2": -1.57, "asymmetry": 0.86, "Vzz_axis": "along a", "isotope": "49Ti", "quadrupole_coupling_size_MHz": 9.4, "highest_NQR_line_MHz": 1.85}, "W1": {"Vzz_1e21_V_per_m2": -1.02, "asymmetry": 0.36}, "W2": {"Vzz_1e21_V_per_m2": -1.16, "asymmetry": 0.96}, "W3": {"Vzz_1e21_V_per_m2": 1.42, "asymmetry": 0.34}}}, "ground_state": {"method": "r²SCAN", "program": "dft", "energy_above_hull_meV_per_atom": 77, "magnetic_order": "ferromagnetic"}, "notes_on_the_results": {"notes": ["At Ti1, a coarser mesh of k-points changes the gradient by 8%.", "At W1, W2 and W3, a coarser mesh of k-points may change the gradient by up to a quarter, or by 0.04 × 10²¹ V/m² where it is small.", "Where the asymmetry is near 1, Vzz's sign and axis say little.", "The remaining notes are on the crystal's structure and ground state.", "Another structure of this formula, one from OQMD in space group Cmmm too but with its atoms arranged differently, lies 32 meV per atom below the crystal."]}, "run_times": {"this_property": ["r²SCAN single point with electric field gradients, 2 runs (10 atoms, spin-polarised): 63 s (1,188 k-points) and 2.1 min (2,688 k-points) on 16 vCPUs (AMD EPYC)."]}}